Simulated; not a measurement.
{"series": "added X (5.2 per nm², or 1/2 for each (1×1) cell of the unreconstructed face), on bare NbN(100)", "what_changes": "the halogen X", "about": "These values are gathered from the members' own records, and the series may have further members that aren't given here. A pair of members is compared in the methods that have both. The methods disagree on it if two put it in opposite orders, each by more than any stated margin, and it's otherwise too close to tell if one is within that margin. Signs are counted likewise. A percentage is null where the mean size is within the margin. Agreement between methods doesn't show that they're right.", "quantities": [{"quantity": "the mean energy of 1/2 X₂(g) → X(surface), in eV", "methods_and_checks": ["r²SCAN+rVV10, on the lowest structures that a search on learned potentials and DFT's relaxations found. A mean or a change counts from the starting surface. RPBE and rev-vdW-DF2 are single points on the r²SCAN+rVV10 structures and lattice, and of those only rev-vdW-DF2 has dispersion. The cell keeps the untreated lattice, so a modified layer can be strained. Energies have no zero-point, thermal or spin–orbit terms, and none is a barrier. These values haven't been checked against measurements."], "members": [{"member": "F", "note": "The added atoms lie on the surface, and break none of its back bonds.", "r²SCAN+rVV10": -4.45, "RPBE": -3.89, "rev-vdW-DF2": -4.16}, {"member": "Cl", "note": "The added atoms lie on the surface, and break none of its back bonds.", "r²SCAN+rVV10": -2.64, "RPBE": -2.0, "rev-vdW-DF2": -2.37}, {"member": "Br", "note": "The added atoms lie on the surface, and break none of its back bonds.", "r²SCAN+rVV10": -2.33, "RPBE": -1.62, "rev-vdW-DF2": -2.05}, {"member": "I", "note": "The added atoms lie on the surface, and break none of its back bonds.", "r²SCAN+rVV10": -1.9, "RPBE": -1.13, "rev-vdW-DF2": -1.67}], "agreement": {"margin": 0.03, "all methods": {"on_each_member's_sign": {"agree": 4, "disagree": 0}, "on_each_pair's_order": {"agree": 6, "disagree": 0}}, "RPBE against r²SCAN+rVV10": {"on_each_member's_sign": {"agree": 4, "disagree": 0}, "on_each_pair's_order": {"agree": 6, "disagree": 0}, "mean_difference": 0.67, "mean_absolute_difference_as_percent_of_the_mean_size": 23.7, "mean_absolute_difference_in_changes_between_members_as_percent_of_their_mean_size": 8.8}, "rev-vdW-DF2 against r²SCAN+rVV10": {"on_each_member's_sign": {"agree": 4, "disagree": 0}, "on_each_pair's_order": {"agree": 6, "disagree": 0}, "mean_difference": 0.268, "mean_absolute_difference_as_percent_of_the_mean_size": 9.5, "mean_absolute_difference_in_changes_between_members_as_percent_of_their_mean_size": 2.4}}}, {"quantity": "the change of the work function, in eV", "methods_and_checks": ["r²SCAN+rVV10, on the lowest structures that a search on learned potentials and DFT's relaxations found. A mean or a change counts from the starting surface. RPBE and rev-vdW-DF2 are single points on the r²SCAN+rVV10 structures and lattice, and of those only rev-vdW-DF2 has dispersion. The cell keeps the untreated lattice, so a modified layer can be strained. Energies have no zero-point, thermal or spin–orbit terms, and none is a barrier. These values haven't been checked against measurements."], "members": [{"member": "F", "r²SCAN+rVV10": 2.58, "RPBE": 2.52, "rev-vdW-DF2": 2.36}, {"member": "Cl", "r²SCAN+rVV10": 2.87, "RPBE": 2.83, "rev-vdW-DF2": 2.56}, {"member": "Br", "r²SCAN+rVV10": 2.76, "RPBE": 2.67, "rev-vdW-DF2": 2.39}, {"member": "I", "r²SCAN+rVV10": 2.48, "RPBE": 2.39, "rev-vdW-DF2": 2.09}], "agreement": {"margin": 0.03, "all methods": {"on_each_member's_sign": {"agree": 4, "disagree": 0}, "on_each_pair's_order": {"agree": 5, "disagree": 0, "too_close_to_tell": 1}}, "RPBE against r²SCAN+rVV10": {"on_each_member's_sign": {"agree": 4, "disagree": 0}, "on_each_pair's_order": {"agree": 6, "disagree": 0}, "mean_difference": -0.07, "mean_absolute_difference_as_percent_of_the_mean_size": 2.6, "mean_absolute_difference_in_changes_between_members_as_percent_of_their_mean_size": 13.3}, "rev-vdW-DF2 against r²SCAN+rVV10": {"on_each_member's_sign": {"agree": 4, "disagree": 0}, "on_each_pair's_order": {"agree": 5, "disagree": 0, "too_close_to_tell": 1}, "mean_difference": -0.323, "mean_absolute_difference_as_percent_of_the_mean_size": 12.1, "mean_absolute_difference_in_changes_between_members_as_percent_of_their_mean_size": 42.2}}}, {"quantity": "the energy to take off NbX(g), in eV", "methods_and_checks": ["r²SCAN+rVV10. Each value is one local removal from the lowest structure that a search found, with ligands from within 5 Å. What stays behind was only relaxed, so a value is an upper bound, and can jump by several eV between members with the atom that was within reach and how well its hole heals. All the methods share those structures, so their agreement doesn't make such a jump a trend in etching. None has been checked against a measurement. RPBE and rev-vdW-DF2 are single points on the r²SCAN+rVV10 structures and lattice, and of those only rev-vdW-DF2 has dispersion. The cell keeps the untreated lattice, so a modified layer can be strained. Energies have no zero-point, thermal or spin–orbit terms, and none is a barrier."], "members": [{"member": "F", "note": "Bonds cut: 5 Nb–N. It had 1 of its 1 ligand already.", "r²SCAN+rVV10": 7.69, "RPBE": 6.58, "rev-vdW-DF2": 8.14}, {"member": "Cl", "note": "Bonds cut: 5 Nb–N. It had 1 of its 1 ligand already.", "r²SCAN+rVV10": 7.74, "RPBE": 6.45, "rev-vdW-DF2": 8.25}, {"member": "Br", "note": "Bonds cut: 5 Nb–N. It had 1 of its 1 ligand already.", "r²SCAN+rVV10": 7.84, "RPBE": 6.44, "rev-vdW-DF2": 8.35}, {"member": "I", "note": "Bonds cut: 5 Nb–N. It had 1 of its 1 ligand already.", "r²SCAN+rVV10": 7.96, "RPBE": 6.41, "rev-vdW-DF2": 8.5}], "agreement": {"margin": 0.03, "all methods": {"on_each_member's_sign": {"agree": 4, "disagree": 0}, "on_each_pair's_order": {"agree": 0, "disagree": 4, "too_close_to_tell": 2}}, "RPBE against r²SCAN+rVV10": {"on_each_member's_sign": {"agree": 4, "disagree": 0}, "on_each_pair's_order": {"agree": 0, "disagree": 4, "too_close_to_tell": 2}, "mean_difference": -1.34, "mean_absolute_difference_as_percent_of_the_mean_size": 17.1, "mean_absolute_difference_in_changes_between_members_as_percent_of_their_mean_size": 157.1}, "rev-vdW-DF2 against r²SCAN+rVV10": {"on_each_member's_sign": {"agree": 4, "disagree": 0}, "on_each_pair's_order": {"agree": 6, "disagree": 0}, "mean_difference": 0.502, "mean_absolute_difference_as_percent_of_the_mean_size": 6.4, "mean_absolute_difference_in_changes_between_members_as_percent_of_their_mean_size": 29.7}}}]}